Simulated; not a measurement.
{"formula": "RbNa2BO3", "space_group": "Pmmn", "property": "point defect", "of": {"defect": "O vacancy", "site": ["O", "4f", 0.5398, 0.25, 0.655]}, "method": {"name": "DD-RSH-CAM supercell at one k-point, with the atoms held where r²SCAN left them after a search in PBEsol, and corrected for its size", "program": "VASP 6.6.1, with our DFT code for the band gap and the permittivities, and pydefect 0.10.1 for the correction", "known_error": "Seven anion vacancies' levels were 0.2 eV from measured ones on average."}, "notes": ["In our tests on nine oxides of Zn, Cd or main-group metals, DD-RSH-CAM's gap was always wider than the measured one, by 0.7 eV on average. So this gap may be too wide, and levels may lie nearer one edge or both than is given.", "The remaining notes are on the crystal's structure and ground state.", "The gap in r²SCAN is typically 20 to 30% too narrow, by our tests."], "caution": "Some of these results are doubtful; see the notes after them.", "values": {"host_band_gap_eV": 7.61, "stable_charges": [2, 1, 0], "further_charges_may_be_stable": true, "transition_levels": [{"charges": "+2/+1", "above_valence_band_eV": 3.83, "below_conduction_band_eV": 3.78}, {"charges": "+1/0", "above_valence_band_eV": 4.73, "below_conduction_band_eV": 2.88}]}, "structure": {"origin_choice": 2, "cell": {"a": 5.668, "b": 6.084, "c": 5.526}, "sites": [["Rb", "2a", 0.25, 0.25, 0.1104], ["Na", "4e", 0.25, 0.5187, 0.6343], ["B", "2b", 0.25, 0.75, 0.2133], ["O", "2b", 0.25, 0.75, 0.9639], ["O", "4f", 0.5398, 0.25, 0.655]], "relaxed_in": "r²SCAN", "starting_structure": "a measured one from the Crystallography Open Database"}, "ground_state": {"method": "r²SCAN", "program": "our DFT code", "energy_above_hull_meV_per_atom": 0, "magnetic_order": "none"}, "notes_on_the_results": {"notes": ["Charges from +2 to 0 were calculated, in a supercell of 56 atoms whose images lie 10.0 Å apart. There, at one mean-value k-point, away from Γ, VASP relaxed six defect structures with PBEsol, and then, with r²SCAN, the best at each charge that the defect held. A relaxation stops, often at its first step in the second functional, once it is predicted to gain under 4 meV more in the first or 8 meV in the second, and that gain is counted. One that runs out of steps may have up to 50 meV left. The size correction (after Kumagai and Oba) uses a static permittivity of 6.0 to 7.1 by axis. Of two sites it is on the one that is lowest at a charge of +2, by 0.31 eV in PBEsol. Its other charges were started only there, and on another site its levels may differ.", "VASP then ran DD-RSH-CAM on three of the defect's structures and on the perfect cell, with the atoms held. Those are the states that were stable in r²SCAN or might become so, and the hybrid hasn't tested any other charge. The valence-band top is the perfect cell's highest level, moved by r²SCAN's step from its k-point to the true top, and the gap of 7.6 eV is DD-RSH-CAM's by our DFT code. DD-RSH-CAM's share of exact exchange falls from 100% at short range to 40% at long range, which is the inverse of the crystal's electronic permittivity, and is half way between at 0.4 Å.", "As the Fermi level rises through the gap, the defect's charge goes from +2 to +1, then 0. (+2/+1) lies 3.83 eV above the valence-band top and 3.78 eV below the conduction-band bottom. (+1/0) lies 4.73 eV above the valence-band top and 2.88 eV below the conduction-band bottom. No negative state was found to be stable in the gap.", "Counting from the valence-band top, the study from r²SCAN's energies, in HSE06's gap of 4.9 eV, has (+2/+1) at 1.74 eV; (+1/0) at 2.73 eV. That puts (+2/+1) 3.11 eV and (+1/0) 2.12 eV below HSE06's conduction-band bottom.", "At a charge of +2, its nearest B (at first 1.40 Å away) moves about 0.5 Å outwards. At a charge of +1, with one unpaired electron and 77% of the atoms' spin on one B and two O, its nearest B (at first 1.40 Å away) moves about 0.15 Å outwards. At a charge of 0, its nearest B (at first 1.40 Å away) moves about 0.05 Å inwards.", "At a charge of 0, DD-RSH-CAM leaves a force of 1.1 eV/Å, net of any in the perfect cell, on an atom, so that state might gain up to some tenths of an eV by relaxing.", "No run was made at a negative charge, since the search stops where PBEsol shows no level of the defect's own for more electrons, so such a state isn't ruled out."]}, "run_times": {"this_property": ["Our DFT code, r²SCAN DFPT permittivity and Born charges with their ground state (14 atoms, 54 k-points, further k-points of its own for the field's response): 11 s on 16 vCPUs (AMD EPYC).", "Our DFT code, RPA@r²SCAN dielectric matrix at one q-point with its ground state (14 atoms, 2 k-points, 795 empty bands, 150 eV screening cutoff): 14 s on 16 vCPUs (Intel Xeon).", "Our DFT code, DD-RSH-CAM single point (14 atoms, 36 k-points): 18 s on 16 vCPUs (AMD EPYC).", "Our DFT code, r²SCAN single point (14 atoms, 54 k-points): 8 s on 4 vCPUs (AMD EPYC).", "Our DFT code, HSE06 single point (14 atoms, 36 k-points): 22 s on 16 vCPUs (AMD EPYC).", "Our DFT code, r²SCAN single point with band energies (14 atoms, 108 k-points, bands at 4 k-points): 9 s on 4 vCPUs (AMD EPYC).", "Our DFT code, r²SCAN DFPT Γ-point phonons, permittivity and Born charges with their ground state (14 atoms, 54 k-points, further k-points of its own for the field's response): 25 s on 16 vCPUs (AMD EPYC).", "pydefect, finite-size charge corrections, 9 runs: 2 to 4 s each on 4 vCPUs, summing to 22 s.", "Its runs, timed or not, include those on the perfect crystal, and the semilocal search for the defect's structures."]}}